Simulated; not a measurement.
{"series": "Guests making the same hops into vacancies of amorphous Pd₈₀Si₂₀, in which only the guest changes", "guest": "Pt", "host": "amorphous Pd₈₀Si₂₀", "what": "One Pt atom on a site of Pd, hopping into a vacancy of that site's element beside it. A real glass needn't diffuse by vacancies, which can close up, above all when it's warm.", "method": "Plane-wave PAW DFT in our DFT code, in neutral cells at the host's own lattice, with a Gaussian smearing of 0.1 eV and no vibrational terms. r²SCAN relaxed the atoms to about 0.025 eV/Å, and ran climbing-image elastic bands to 0.06, at the one k-point (¼, ¼, ¼) and without the program's default test that a top has only one unstable direction. Its energies are single points with a search for lower electronic states, on a shifted 2×2×2 mesh, with a smooth cutoff centred on 570 eV, and are extrapolated to no smearing. PBEsol and RPBE have the same structures, scaled to the host's volume in that functional, with no relaxation or search of their own, so a very low barrier can come out negative. They start from r²SCAN's state, or for a foreign guest from V to Ni afresh, with a moment on it.", "search": "The learned potential PET-MAD-S 1.6 tried 24 random vacancies, each with up to three of its nearest like atoms. 17 stayed open at both ends of a hop with a barrier, and each took its easiest such hop. r²SCAN ran 12 of them for the host's own atom, and these are among those that it confirmed. So they aren't a fair sample of all its sites, and probably favour that atom over a guest. A guest starts from that atom's band. The potential also relaxed three bowed paths for it, and r²SCAN ran the lowest that went another way, if that was about as low. Other neighbours' hops, and the vacancy's way back round the guest, weren't tried.", "definitions": "The substitution energy is that of exchanging a host atom for the guest, with both elements as reservoirs. It and the binding count from any lower state to which the host relaxed once its atom was put back (host_settled_by_eV). A vacancy's formation energy is against its own element too. The binding is positive where the guest makes the vacancy cheaper to form. The barrier is the path's top over its start. The activation over the host's own atom is the guest's barrier, less that atom's on the same hop and less the binding. An element's reference is its crystal, relaxed in each functional: face-centred cubic Pt; face-centred cubic Pd (μB an atom: 0.4 in r²SCAN, 0.2 in PBEsol, 0.4 in RPBE, though the real metal is no magnet). A rate is (kT/h) exp(−barrier/kT), with that prefactor assumed, for a guest that is already at the start. It ignores the hop back, and so is no rate of diffusion. Neighbours lie within 0.45 Å of the sum of the two covalent radii. Charges and volumes are Bader's, and are null where the program warned of unstable basins at or beside the guest, and for Be, whose charges proved erratic. Moments are Hirshfeld's, and in a host that is otherwise no magnet a small one on the cell alone may be an artefact. atoms_near lists those within 3.6 Å of the guest, by their x, y and z from it in Å. band is at the one k-point, and gives each image's distance of the guest from its start in Å, and its energy in eV. Of the other bands, an unfinished one was usually stopped as too high, so its top is no saddle, and one to no well ends under 0.05 eV below its top. band's_warnings are the program's own codes. estimated_change_at_a_relaxed_volume_eV comes from the pressures and the bulk modulus, and isn't included in any value.", "lab_check": "This missed its check. In 16 cases in Pd–Cu–Si and Fe–Ni–B glasses, changes between guests in the main method's mean activation over the host's own atom were set against those in measured activation energies of diffusion (as tabulated by Faupel et al., Rev. Mod. Phys., 2003). They were off by a mean of 0.92 eV, or 105% of their measured size, and 20 of the 45 over 0.3 eV had the right sign. No barrier, binding, substitution energy or vacancy's energy was checked by itself.", "known_errors": "Sites differ, and one guest's barriers in one host scatter by a median 60% of their mean. A missed path leaves a barrier too high. Twice as many bowed paths from another seed moved 48 barriers by a mean of 0.000 eV (0.0% of their mean size). Going from the one k-point to the mesh moved 1309 barriers of voids and vacancies by a mean of 0.05 eV (5% of their mean size), and a 3×3×3 mesh then moved 16 voids' barriers by a mean of 0.02 eV (1% of their mean size). VASP's r²SCAN, on the same structures, differed from 23 barriers by a mean of 0.005 eV (0.5% of their mean size). The test of a top's order left 13 voids' barriers unchanged, 12 of them in metallic glasses. Three more, in trial cells of nitrides, gave no comparison, as the repeat found a lower start. No larger cell was tried.", "the_host": {"cells": "3 periodic cells with no surface, chosen from four or five for a low energy and no strong Bragg peak, though so small a cell can be partly ordered or demixed. Learned potentials quenched them from the melt (NEP89, under 1 GPa, at about 2 and 8 K/ps). The learned PET-MAD-S 1.6 annealed each briefly and kept whichever of 490 or more local disturbances, swaps of unlike atoms among them, lowered it, and r²SCAN relaxed it to about zero stress. Such a glass can still settle further, and a deposited film can be more porous, less pure or crystalline.", "atoms_in_a_cell": {"Pd": 80, "Si": 20}, "in_r²SCAN_without_spin": {"density_g_cm3": 10.2, "one_cell's_rough_bulk_modulus_GPa": 170, "states_at_the_Fermi_level_per_eV_and_atom": 0.42, "mean_Bader_charges_e": {"Pd": -0.27, "Si": 1.08}}}, "over_the_hops": {"on_Pd_sites": {"substitution_energy_eV": {"count": 4, "mean": {"r²SCAN": -0.01, "PBEsol": 0.06, "RPBE": 0.02}, "r²SCAN's_range": [-0.12, 0.05], "r²SCAN's_standard_error": 0.04, "methods'_agreement_beyond_0.05_eV": {"on_each_member's_sign": {"agree": 0, "disagree": 0, "too_close_to_tell": 4}, "on_each_pair's_order": {"agree": 3, "disagree": 0, "too_close_to_tell": 3}}}, "binding_to_the_vacancy_eV": {"count": 4, "mean": {"r²SCAN": -0.04, "PBEsol": -0.05, "RPBE": -0.04}, "r²SCAN's_range": [-0.08, 0.01], "r²SCAN's_standard_error": 0.02, "methods'_agreement_beyond_0.05_eV": {"on_each_member's_sign": {"agree": 2, "disagree": 0, "too_close_to_tell": 2}, "on_each_pair's_order": {"agree": 3, "disagree": 0, "too_close_to_tell": 3}}}, "barrier_eV": {"count": 4, "mean": {"r²SCAN": 0.36, "PBEsol": 0.26, "RPBE": 0.35}, "r²SCAN's_range": [0.21, 0.68], "r²SCAN's_standard_error": 0.11, "methods'_agreement_beyond_0.05_eV": {"on_each_member's_sign": {"agree": 4, "disagree": 0}, "on_each_pair's_order": {"agree": 3, "disagree": 2, "too_close_to_tell": 1}}}, "activation_over_the_host's_own_atom_eV": {"count": 4, "mean": {"r²SCAN": 0.09, "PBEsol": 0.05, "RPBE": 0.09}, "r²SCAN's_range": [-0.11, 0.28], "r²SCAN's_standard_error": 0.08, "methods'_agreement_beyond_0.05_eV": {"on_each_member's_sign": {"agree": 4, "disagree": 0}, "on_each_pair's_order": {"agree": 5, "disagree": 0, "too_close_to_tell": 1}}}}}, "hops": [{"hop": 1, "cell": 1, "between_sites_of": "Pd", "barrier_eV": {"r²SCAN": 0.21, "PBEsol": 0.18, "RPBE": 0.23}, "end_over_start_eV": {"r²SCAN": 0.02, "PBEsol": 0.07, "RPBE": 0.06}, "substitution_energy_eV": {"r²SCAN": 0.02, "PBEsol": 0.07, "RPBE": 0.05}, "binding_to_the_vacancy_eV": {"r²SCAN": -0.08, "PBEsol": -0.09, "RPBE": -0.05}, "activation_over_the_host's_own_atom_eV": {"r²SCAN": 0.11, "PBEsol": 0.08, "RPBE": 0.11}, "barrier_of_the_host's_own_atom_eV": {"r²SCAN": 0.18, "PBEsol": 0.19, "RPBE": 0.17}, "vacancy's_formation_energy_with_no_guest_eV": {"PBEsol": 1.27, "RPBE": 0.98}, "log10_of_the_hop's_rate_per_s": {"100 °C": {"r²SCAN": 10.1, "PBEsol": 10.4, "RPBE": 9.8, "spread": 0.6}, "400 °C": {"r²SCAN": 11.6, "PBEsol": 11.8, "RPBE": 11.4, "spread": 0.4}}, "in_r²SCAN": {"with_no_vacancy": {"distance_from_the_site_Å": 0.0, "neighbours": {"Pd": {"count": 10, "shortest_Å": 2.7, "mean_Å": 2.84}, "Si": {"count": 1, "shortest_Å": 2.3, "mean_Å": 2.3}}, "charge_e": -0.64, "volume_Å³": 18.7, "moment_μB": 0.0}, "at_the_start": {"neighbours": {"Pd": {"count": 9, "shortest_Å": 2.66, "mean_Å": 2.85}, "Si": {"count": 1, "shortest_Å": 2.3, "mean_Å": 2.3}}, "charge_e": -0.63, "volume_Å³": 20.0, "moment_μB": 0.0, "atoms_near": "Si 2.21 -0.65 -0.06; Pd 0.27 -1.96 1.79; Pd 0.01 2.10 -1.71; Pd -0.94 -2.49 -0.70; Pd -1.70 2.09 0.65; Pd -1.05 -0.39 -2.58; Pd -1.10 0.26 2.66; Pd 1.86 0.09 -2.26; Pd 2.06 0.27 2.19; Pd 2.40 1.95 -0.16; Pd 0.66 2.71 1.81; Si -2.40 2.01 -1.62; Pd -2.49 -2.02 1.49"}, "at_the_top": {"neighbours": {"Pd": {"count": 8, "shortest_Å": 2.71, "mean_Å": 2.81}, "Si": {"count": 1, "shortest_Å": 2.47, "mean_Å": 2.47}}, "charge_e": -0.43, "volume_Å³": 19.7, "moment_μB": 0.0, "atoms_near": "Si -1.19 1.84 -1.15; Pd 0.33 -0.66 -2.60; Pd -0.65 2.39 1.11; Pd 0.18 -2.68 -0.57; Pd 1.30 -1.66 1.76; Pd 1.22 2.00 -1.44; Pd -1.47 -1.86 1.63; Pd -0.16 0.36 2.88; Si 2.85 -0.71 0.16; Pd -2.44 -0.07 -1.76; Si -2.30 -2.25 -0.47"}, "moving_most_across_the_top": "the guest", "at_the_end": {"neighbours": {"Pd": {"count": 8, "shortest_Å": 2.74, "mean_Å": 2.84}, "Si": {"count": 2, "shortest_Å": 2.43, "mean_Å": 2.46}}, "charge_e": -0.58, "volume_Å³": 19.6, "moment_μB": 0.0}, "jump_Å": 2.39, "neighbours_left_behind": 7, "other_atoms_that_moved_over_1_Å": [], "band": [[0.0, 0.0], [0.0, 0.03], [0.1, 0.06], [0.1, 0.1], [0.5, 0.18], [1.1, 0.31], [1.6, 0.07], [1.8, 0.05], [2.1, 0.06], [2.3, 0.01], [2.4, -0.03]], "moved_with_spin": false, "rise_in_the_cell's_pressure_from_start_to_top_GPa": -0.21, "estimated_change_at_a_relaxed_volume_eV": {"barrier": -0.01}}}, {"hop": 2, "cell": 1, "between_sites_of": "Pd", "barrier_eV": {"r²SCAN": 0.33, "PBEsol": 0.1, "RPBE": 0.33}, "end_over_start_eV": {"r²SCAN": -0.31, "PBEsol": -0.2, "RPBE": -0.28}, "substitution_energy_eV": {"r²SCAN": 0.05, "PBEsol": 0.1, "RPBE": 0.08}, "binding_to_the_vacancy_eV": {"r²SCAN": -0.06, "PBEsol": -0.07, "RPBE": -0.06}, "activation_over_the_host's_own_atom_eV": {"r²SCAN": 0.06, "PBEsol": 0.07, "RPBE": 0.07}, "barrier_of_the_host's_own_atom_eV": {"r²SCAN": 0.32, "PBEsol": 0.11, "RPBE": 0.32}, "vacancy's_formation_energy_with_no_guest_eV": {"r²SCAN": 1.43, "PBEsol": 1.51, "RPBE": 1.29}, "log10_of_the_hop's_rate_per_s": {"100 °C": {"r²SCAN": 8.5, "PBEsol": 11.5, "RPBE": 8.4, "spread": 3.1}, "400 °C": {"r²SCAN": 10.7, "PBEsol": 12.4, "RPBE": 10.7, "spread": 1.7}}, "in_r²SCAN": {"with_no_vacancy": {"distance_from_the_site_Å": 0.0, "neighbours": {"Pd": {"count": 10, "shortest_Å": 2.71, "mean_Å": 2.84}, "Si": {"count": 2, "shortest_Å": 2.44, "mean_Å": 2.6}}, "charge_e": -0.51, "volume_Å³": 18.1, "moment_μB": 0.0}, "at_the_start": {"neighbours": {"Pd": {"count": 9, "shortest_Å": 2.75, "mean_Å": 2.84}, "Si": {"count": 2, "shortest_Å": 2.46, "mean_Å": 2.59}}, "charge_e": -0.48, "volume_Å³": 19.5, "moment_μB": 0.0, "atoms_near": "Si -0.48 0.86 -2.26; Si 0.13 -2.71 0.00; Pd 1.83 -0.31 -2.03; Pd -0.46 -1.75 2.07; Pd -1.59 2.27 -0.37; Pd 2.14 -1.68 0.67; Pd 2.61 0.92 0.59; Pd 1.22 2.26 -1.29; Pd -0.61 -1.82 -2.14; Pd 0.71 0.57 2.74; Pd -2.63 -0.08 -1.51; Pd 0.93 2.88 1.28; Pd -2.41 -2.31 0.17"}, "at_the_top": {"neighbours": {"Pd": {"count": 10, "shortest_Å": 2.73, "mean_Å": 2.99}, "Si": {"count": 2, "shortest_Å": 2.45, "mean_Å": 2.52}}, "charge_e": -0.55, "volume_Å³": 19.3, "moment_μB": 0.0, "atoms_near": "Si -2.22 0.79 0.69; Si 0.02 0.58 -2.52; Pd -1.29 2.16 -1.06; Pd 0.06 -2.08 1.80; Pd 1.61 0.05 2.43; Pd -2.17 -0.39 -1.99; Pd 1.20 2.52 1.06; Si -0.16 1.51 2.62; Pd 2.19 -0.45 -2.09; Pd 1.57 2.14 -1.56; Si 0.59 -3.01 -0.32; Pd 2.50 -1.80 0.36; Pd -1.95 -2.43 -0.17; Pd -0.08 -2.04 -2.45; Pd 3.10 0.82 0.24"}, "moving_most_across_the_top": "Si, 3.0 Å from the guest", "at_the_end": {"neighbours": {"Pd": {"count": 6, "shortest_Å": 2.71, "mean_Å": 2.86}, "Si": {"count": 2, "shortest_Å": 2.36, "mean_Å": 2.36}}, "charge_e": -0.83, "volume_Å³": 21.8, "moment_μB": 0.0}, "jump_Å": 2.46, "neighbours_left_behind": 8, "other_atoms_that_moved_over_1_Å": [], "band": [[0.0, 0.0], [0.1, 0.19], [0.3, 0.1], [0.3, 0.14], [0.6, 0.28], [0.9, 0.13], [1.3, 0.11], [1.7, 0.0], [2.1, -0.24], [2.5, -0.32]], "moved_with_spin": false, "rise_in_the_cell's_pressure_from_start_to_top_GPa": -0.79, "estimated_change_at_a_relaxed_volume_eV": {"barrier": -0.05}}}, {"hop": 3, "cell": 2, "between_sites_of": "Pd", "barrier_eV": {"r²SCAN": 0.23, "PBEsol": 0.22, "RPBE": 0.21}, "end_over_start_eV": {"r²SCAN": -0.67, "PBEsol": -0.66, "RPBE": -0.58}, "substitution_energy_eV": {"r²SCAN": 0.0, "PBEsol": 0.08, "RPBE": 0.03}, "binding_to_the_vacancy_eV": {"r²SCAN": 0.01, "PBEsol": 0.01, "RPBE": 0.01}, "activation_over_the_host's_own_atom_eV": {"r²SCAN": -0.11, "PBEsol": -0.17, "RPBE": -0.1}, "barrier_of_the_host's_own_atom_eV": {"r²SCAN": 0.32, "PBEsol": 0.37, "RPBE": 0.31}, "vacancy's_formation_energy_with_no_guest_eV": {"r²SCAN": 1.72, "PBEsol": 1.92, "RPBE": 1.55}, "log10_of_the_hop's_rate_per_s": {"100 °C": {"r²SCAN": 9.8, "PBEsol": 10.0, "RPBE": 10.0, "spread": 0.2}, "400 °C": {"r²SCAN": 11.5, "PBEsol": 11.5, "RPBE": 11.5, "spread": 0.0}}, "in_r²SCAN": {"with_no_vacancy": {"distance_from_the_site_Å": 0.0, "neighbours": {"Pd": {"count": 10, "shortest_Å": 2.68, "mean_Å": 2.84}, "Si": {"count": 3, "shortest_Å": 2.35, "mean_Å": 2.57}}, "charge_e": -0.75, "volume_Å³": 17.8, "moment_μB": 0.0}, "at_the_start": {"neighbours": {"Pd": {"count": 9, "shortest_Å": 2.67, "mean_Å": 2.84}, "Si": {"count": 2, "shortest_Å": 2.33, "mean_Å": 2.39}}, "charge_e": -0.77, "volume_Å³": 19.4, "moment_μB": 0.0, "atoms_near": "Si 1.48 -1.65 0.68; Si -1.25 1.01 1.84; Pd 0.33 0.63 -2.57; Pd -0.21 -1.31 2.43; Pd -2.08 -0.45 -1.80; Pd 0.58 2.56 0.98; Pd -2.52 -0.87 0.89; Pd 2.10 -1.21 -1.53; Pd -1.78 2.23 -0.38; Pd 2.27 0.36 1.88; Pd 2.50 1.41 -0.83; Si 0.42 2.63 -1.41"}, "at_the_top": {"neighbours": {"Pd": {"count": 8, "shortest_Å": 2.69, "mean_Å": 2.86}, "Si": {"count": 3, "shortest_Å": 2.32, "mean_Å": 2.55}}, "charge_e": -0.78, "volume_Å³": 19.7, "moment_μB": 0.0, "atoms_near": "Si 1.72 -1.39 0.71; Si -0.92 1.35 1.87; Pd 0.43 1.03 -2.45; Pd -0.06 -0.88 2.56; Pd -2.05 -0.06 -1.78; Pd -2.53 -0.23 1.03; Pd 2.23 -0.81 -1.51; Si -1.40 -2.28 0.99; Pd -1.60 2.49 -0.33; Pd 2.30 0.72 1.88; Pd 0.72 2.92 1.01; Pd 2.61 1.79 -0.78; Si 0.55 3.07 -1.38"}, "moving_most_across_the_top": "the guest", "at_the_end": {"neighbours": {"Pd": {"count": 8, "shortest_Å": 2.77, "mean_Å": 2.91}, "Si": {"count": 2, "shortest_Å": 2.35, "mean_Å": 2.37}}, "charge_e": -0.81, "volume_Å³": 20.6, "moment_μB": 0.0}, "jump_Å": 2.62, "neighbours_left_behind": 8, "other_atoms_that_moved_over_1_Å": [], "band": [[0.0, 0.0], [0.1, 0.06], [0.4, 0.15], [0.9, 0.13], [1.3, 0.09], [1.9, -0.33], [2.4, -0.68], [2.6, -0.8]], "moved_with_spin": false, "rise_in_the_cell's_pressure_from_start_to_top_GPa": -0.06, "estimated_change_at_a_relaxed_volume_eV": {"barrier": 0.0}}}, {"hop": 4, "cell": 3, "between_sites_of": "Pd", "barrier_eV": {"r²SCAN": 0.68, "PBEsol": 0.54, "RPBE": 0.65}, "end_over_start_eV": {"r²SCAN": 0.07, "PBEsol": -0.09, "RPBE": 0.11}, "substitution_energy_eV": {"r²SCAN": -0.12, "PBEsol": -0.01, "RPBE": -0.08}, "binding_to_the_vacancy_eV": {"r²SCAN": -0.04, "PBEsol": -0.04, "RPBE": -0.05}, "activation_over_the_host's_own_atom_eV": {"r²SCAN": 0.28, "PBEsol": 0.22, "RPBE": 0.26}, "barrier_of_the_host's_own_atom_eV": {"r²SCAN": 0.45, "PBEsol": 0.36, "RPBE": 0.44}, "vacancy's_formation_energy_with_no_guest_eV": {"r²SCAN": 1.2, "PBEsol": 1.44, "RPBE": 1.07}, "log10_of_the_hop's_rate_per_s": {"100 °C": {"r²SCAN": 3.7, "PBEsol": 5.6, "RPBE": 4.1, "spread": 1.9}, "400 °C": {"r²SCAN": 8.0, "PBEsol": 9.1, "RPBE": 8.3, "spread": 1.1}}, "in_r²SCAN": {"with_no_vacancy": {"distance_from_the_site_Å": 0.0, "neighbours": {"Pd": {"count": 9, "shortest_Å": 2.77, "mean_Å": 2.87}, "Si": {"count": 3, "shortest_Å": 2.36, "mean_Å": 2.4}}, "charge_e": -1.05, "volume_Å³": 18.9, "moment_μB": 0.0}, "at_the_start": {"neighbours": {"Pd": {"count": 8, "shortest_Å": 2.75, "mean_Å": 2.9}, "Si": {"count": 3, "shortest_Å": 2.37, "mean_Å": 2.4}}, "charge_e": -0.99, "volume_Å³": 20.6, "moment_μB": 0.0, "atoms_near": "Si -1.90 -0.08 1.42; Si -0.29 1.24 -2.03; Si 1.93 -1.04 1.05; Pd 0.11 -1.07 2.53; Pd -2.04 -1.05 -1.60; Pd 2.49 0.71 -1.15; Pd -2.26 1.80 -0.48; Pd 0.39 2.87 -0.45; Pd 2.12 1.44 1.49; Pd 0.63 -0.83 -2.80; Pd -0.72 2.19 2.00; Pd 2.51 -2.14 -1.05"}, "at_the_top": {"neighbours": {"Pd": {"count": 7, "shortest_Å": 2.74, "mean_Å": 2.9}, "Si": {"count": 2, "shortest_Å": 2.36, "mean_Å": 2.42}}, "charge_e": -0.71, "volume_Å³": 20.4, "moment_μB": 0.0, "atoms_near": "Si 1.96 0.39 1.26; Si -1.70 1.33 1.22; Pd -2.18 0.47 -1.59; Pd 0.07 0.59 2.69; Pd 0.60 0.55 -2.69; Pd 2.63 -0.73 -0.91; Pd -2.08 -1.07 1.75; Pd 0.70 -2.06 2.12; Si -0.29 2.51 -1.74; Pd -2.13 -2.17 -0.82; Pd 2.27 2.07 -0.93; Si -1.04 -1.36 -2.82; Pd 0.85 -2.52 -2.18; Si -1.08 -3.12 1.12"}, "moving_most_across_the_top": "the guest", "at_the_end": {"neighbours": {"Pd": {"count": 9, "shortest_Å": 2.67, "mean_Å": 2.87}, "Si": {"count": 3, "shortest_Å": 2.41, "mean_Å": 2.57}}, "charge_e": -0.66, "volume_Å³": 18.6, "moment_μB": 0.0}, "jump_Å": 2.59, "neighbours_left_behind": 7, "other_atoms_that_moved_over_1_Å": [], "band": [[0.0, 0.0], [0.7, 0.28], [1.4, 0.62], [2.0, 0.51], [2.4, 0.27], [2.5, 0.1], [2.6, 0.07]], "moved_with_spin": false, "rise_in_the_cell's_pressure_from_start_to_top_GPa": -0.43, "estimated_change_at_a_relaxed_volume_eV": {"barrier": -0.01}}}], "run_times": ["r²SCAN relaxations and elastic bands in our DFT code, for a hop into a vacancy, 4 runs (99 atoms): 26 to 36 s each on one H200.", "searches for lower electronic states, and single points in r²SCAN, PBEsol and RPBE, in our DFT code, 7 runs (99 to 100 atoms): 892 to 2,658 s each on 16 vCPUs (AMD EPYC, Intel Xeon).", "a search for paths on the learned potential PET-MAD-S 1.6, 4 runs (99 atoms): 327 to 482 s each on 4 vCPUs (Intel Xeon).", "r²SCAN relaxations and elastic bands in our DFT code, for a hop into a vacancy, 4 runs (99 atoms): 22 to 28 s each on one H100.", "searches for lower electronic states, and single points in r²SCAN, PBEsol and RPBE, in our DFT code, 8 runs (99 to 100 atoms): 31 to 81 s each on one H100.", "r²SCAN relaxations in our DFT code, of a guest on the host's site, 4 runs (100 atoms): 102 to 130 s each on 8 vCPUs (AMD EPYC 9755).", "r²SCAN relaxation of an element's crystal in our DFT code, 2 runs (1 atoms): 10 to 12 s each on 8 vCPUs (AMD EPYC).", "PBEsol relaxation of an element's crystal in our DFT code, 2 runs (1 atoms): 7 to 15 s each on 8 vCPUs (AMD EPYC).", "RPBE relaxation of an element's crystal in our DFT code, 2 runs (1 atoms): 7 to 11 s each on 8 vCPUs (AMD EPYC)."]}